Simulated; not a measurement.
{"title": "Electromigration: the electrons' wind on dissolved Hf as it jumps into a vacancy of Au", "method": "Plane-wave PAW DFT, at 570 eV with a Fermi–Dirac smearing of 0.1 eV and no spin–orbit coupling, in a cell of 64 sites at the cold lattice. r²SCAN relaxed this named jump's ends, from shaken starts, and its path, by a nudged elastic band of five images, and searched its start and top for lower electronic states. Other routes through the crystal weren't searched here. On a spline through that band, and with no further relaxation, 13 images (half of them by symmetry) gave self-consistent Hamiltonians on 4×4×4 k-points, which the program projected on s, p and d orbitals on 2×2×2. The highest energy is that of a parabola through the top three. The wind is from our own script, and not from that program. It sets each Hamiltonian into the infinite crystal, solves for the scattered waves at the Fermi level (broadened by 0.06 eV) to all orders, fills them as a current would with one relaxation time for all, and sums their work on the atom and its yielding neighbours. Between images it interpolates the Hamiltonians by a cubic, and takes more points of that wherever the force peaks. PBEsol, RPBE and LAK take the same path, scaled to each one's own volume of the crystal, and start from the same spin state. This is a jump in the bulk, whereas atoms in a thin line mostly move along its boundaries and faces. LAK's energies aren't given.", "our tests": "From cells of 64 sites to ones of 108 or 125, r²SCAN's K changed by 1 to 11% for the own atoms of Al, Cu and Mo, by 9 µΩ·cm (over half of a value near zero) for Rh's, and by 40% for Ni in NiAl. From about 100 sites to twice as many, it changed by 7% for that jump and by 4% for one of Al in CuAl2. Twice as many images changed it by 2% or less for Mn in Cu and Nb in Al3Nb, by 3 and 12 µΩ·cm (17% and nearly all, of values near zero) for Ir in IrAl and Rh in RhSi, and by 6 to 48% for Co in Cu, Rh, Ir, W and Co2Si, whose electronic state seems to switch on the way. A band of 11 images changed it by at most 5% in five crooked jumps, and twice the broadening raised Mo's by 11%. On unrelaxed jumps in PBEsol, a rough second route through the program's own linear response gave the force at the top within about 15% in Cu and Al and 35% in Mo. The single relaxation time is untested, and matters most where electrons and holes nearly cancel.", "lab check": "This method missed its lab check. Against 14 firmly measured effective charges times resistivities, nearly all in noble or simple metals, the main method had the wrong sign in 1 (sodium, whose cold cell distorted), and erred by a factor of 1.7 on average, with a wrong sign counted as tenfold. Against 14 less certain ones it had the wrong sign in 4, and the factor was 3.3. In transition metals its sign was wrong in 3 of 4. Most measurements include the direct force, and laboratories differ severalfold. We found none for Ru, Mo, Rh, Ir, W or a compound.", "host": {"formula": "Au", "structure": "fcc", "space group": "Fm-3m (225)", "a, b and c in r²SCAN, Å": [4.124, 4.124, 4.124]}, "jump": {"sites": "from the Au site to another", "length, Å": 2.92, "in units of a, b and c": [0.0, 0.5, 0.5]}, "result": {"about": "K is the current's work over the whole jump, divided by the jump's length, the charge e and the current density. It's negative where the atom is pushed along the electrons' flow, towards the anode, and K over the metal's resistivity is the wind's part of this jump's effective charge Z*. The field's direct force isn't in it. An element's measured Z* combines all the jumps that carry it through the crystal, and a solute's also has the flow of vacancies around it.", "the wind's coefficient K, in µΩ·cm, for a current along the jump": {"r²SCAN": -244, "PBEsol": -212, "RPBE": -252, "LAK": -321}, "K with the Fermi level 0.05 eV lower and higher, in r²SCAN": [-227, -263], "direction": "As calculated, with the current along the jump, the wind pushes it along the electrons' flow in each method, and their range is 42% of their mean. This record's doubts may reach the sign too.", "the size of its mean force at 10 MA/cm², in r²SCAN, eV/µm": 0.24, "the highest energy over the start, with no current, eV": {"r²SCAN": 1.14, "PBEsol": 1.25, "RPBE": 1.08}, "rates": {"about": "The common logarithm of (kT/h) exp(−E/kT), per second, for this jump once the vacancy is there, with the highest energy as E. The prefactor is assumed, so it may be a power of ten or two off. In our tests, larger cells changed such barriers by up to 7%, or by up to about 2.5 powers of ten at 105 °C.", "105 °C": {"r²SCAN": -2.3, "PBEsol": -3.8, "RPBE": -1.5}, "400 °C": {"r²SCAN": 4.6, "PBEsol": 3.8, "RPBE": 5.1}}}, "along the path, in r²SCAN": {"the atom's progress along the jump at each image, Å": [0.03, 0.12, 0.28, 0.54, 0.85, 1.15, 1.46, 1.76, 2.07, 2.37, 2.63, 2.79, 2.89], "energy at each image, eV": [0.0, 0.05, 0.19, 0.45, 0.79, 1.05, 1.14, 1.05, 0.79, 0.45, 0.19, 0.05, 0.0], "K in each stretch between images, µΩ·cm": [-512, -415, -320, -236, -160, -122, -122, -160, -235, -320, -413, -512], "its nearest atoms in r²SCAN, Å": {"at the start": ["3 Au at 2.83", "1 Au at 2.84", "2 Au at 2.88", "1 Au at 2.89", "2 Au at 2.90", "2 Au at 2.91"], "at the top": ["4 Au at 2.71", "4 Au at 2.98"]}, "the whole defect's resistivity, µΩ·cm per at.%": {"by our script, with Ziman's formula, along the jump": {"at the start": 10.5, "at the middle image": 4.74}, "at the start, as a mean over directions": {"by that formula": 11.8, "by the program's own solver, in r²SCAN": 11.1}}}, "doubts": ["Some of these results are doubtful; see the notes after them."], "series": ["The electrons' wind on dissolved Hf in conductors for wiring", "The electrons' wind on atoms that jump 2.92 Å into a vacancy of Au"], "structures, in r²SCAN": {"crystal": {"primitive vectors, Å": [[0.0, 2.0622, 2.0622], [2.0622, 0.0, 2.0622], [2.0622, 2.0622, 0.0]], "atoms, Å": ["Au 0 0 0"], "supercell, in primitive vectors": [[4, 0, 0], [0, 4, 0], [0, 0, 4]]}, "the jump's two sites, Å": [[0.0, 0.0, 0.0], [0.0, 2.0622, 2.0622]], "the atom and its nearest at the start, from its first site": ["Hf -0.001 0.02 0.019", "Au -1.971 0.066 2.05", "Au 1.976 2.045 0.062", "Au -1.978 2.047 0.061", "Au 1.979 0.063 2.048", "Au -0.001 2.045 -2.029", "Au 0.001 -2.024 2.051", "Au 0 -2.023 -2.024", "Au 2.049 -2.036 0.009", "Au -2.049 -2.039 0.009", "Au -2.05 0.007 -2.042", "Au 2.049 0.006 -2.042", "Au 0.002 4.1 0.054", "Au 0.002 0.056 4.106", "Au -4.132 0.005 0.004", "Au 4.134 0.006 0.006", "Au -0.005 -4.145 0.006", "Au 0 0.004 -4.149"], "the atom and its nearest at the top, from its first site": ["Hf 0 1.031 1.031", "Au 2.282 2.065 -0.006", "Au -2.282 -0.002 2.068", "Au 2.284 -0.006 2.066", "Au -2.284 2.068 -0.004", "Au -0.004 -1.817 1.896", "Au 0.004 3.879 0.166", "Au -0.002 1.899 -1.824", "Au 0.002 0.163 3.886", "Au -2.054 4.04 2.062", "Au 2.054 -1.978 0", "Au -2.052 2.062 4.043", "Au 2.052 0 -1.981", "Au -2.057 -1.981 0", "Au 2.057 4.044 2.062", "Au -2.058 0.002 -1.983", "Au 2.058 2.06 4.045", "Au 0.001 4.063 4.065", "Au -0.001 -2.001 -2.002"]}, "notes_on_the_results": {"doubts": ["Even the cell's outer half moves by 0.07 Å (rms), so the strain fills the cell. "]}, "run_times": ["r²SCAN relaxation of the perfect crystal (1 atoms): 6 s on 8 vCPUs (AMD EPYC).", "r²SCAN relaxations and nudged elastic band in the DFT code (63 atoms): 1,986 s on 16 vCPUs (AMD EPYC).", "r²SCAN single points along a jump, with their models in local orbitals, in the DFT code (63 atoms): 1,119 s on 16 vCPUs (Intel Xeon 6975P-C).", "PBEsol stresses of the perfect crystal, for its volume, in the DFT code (1 atoms): 8 s on 8 vCPUs (AMD EPYC).", "PBEsol single points along a jump, with their models in local orbitals, in the DFT code (63 atoms): 910 s on 16 vCPUs (Intel Xeon 6975P-C).", "RPBE stresses of the perfect crystal, for its volume, in the DFT code (1 atoms): 7 s on 8 vCPUs (AMD EPYC).", "RPBE single points along a jump, with their models in local orbitals, in the DFT code (63 atoms): 1,443 s on 16 vCPUs (AMD EPYC 9755).", "LAK stresses of the perfect crystal, for its volume, in the DFT code (1 atoms): 8 s on 8 vCPUs (AMD EPYC).", "LAK single points along a jump, with their models in local orbitals, in the DFT code (63 atoms): 686 s on 16 vCPUs (AMD EPYC 9R45).", "r²SCAN residual resistivity in the DFT code (63 atoms): 266 s on 16 vCPUs (AMD EPYC 9755)."]}